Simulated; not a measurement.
{"formula": "MgGa2O4", "space_group": "R3m", "property": "electric field gradients and quadrupole couplings", "method": {"name": "r²SCAN", "program": "dft", "known_error": "In our tests on 74 crystals, 83 quadrupole couplings of various elements lay typically 10% from the measured ones, and within 25% four times in five, though small ones can be far off."}, "notes": ["The gradients are for atoms at rest. Vzz is the tensor's principal value of largest size. A coupling is the size of eQVzz/h, for the isotope's tabulated quadrupole moment Q (Stone, IAEA, INDC(NDS)-0833, 2021). A site's number counts its element's sites in the structure's order.", "The remaining notes are on the crystal's structure and ground state.", "The gap in r²SCAN is typically 20 to 30% too narrow, by our tests."], "caution": "Some of these results are doubtful; see the notes after them.", "values": {"sites": {"Mg1": {"Vzz_1e21_V_per_m2": -0.35, "asymmetry": 0.0, "isotope": "25Mg", "quadrupole_coupling_size_MHz": 1.68, "highest_NQR_line_MHz": 0.504}, "Mg2": {"Vzz_1e21_V_per_m2": 0.122, "asymmetry": 0.0, "isotope": "25Mg", "quadrupole_coupling_size_MHz": 0.586, "highest_NQR_line_MHz": 0.176}, "Ga1": {"Vzz_1e21_V_per_m2": 1.92, "asymmetry": 0.0, "Vzz_axis": "along c (towards a neighbouring O)", "isotope": "69Ga", "quadrupole_coupling_size_MHz": 7.92, "highest_NQR_line_MHz": 3.96}, "Ga2": {"Vzz_1e21_V_per_m2": 3.08, "asymmetry": 0.26, "Vzz_axis": "towards a neighbouring O", "isotope": "69Ga", "quadrupole_coupling_size_MHz": 12.7, "highest_NQR_line_MHz": 6.44}, "O1": {"Vzz_1e21_V_per_m2": -1.55, "asymmetry": 0.0, "isotope": "17O", "quadrupole_coupling_size_MHz": 0.961, "highest_NQR_line_MHz": 0.288}, "O2": {"Vzz_1e21_V_per_m2": 6.1, "asymmetry": 0.0, "isotope": "17O", "quadrupole_coupling_size_MHz": 3.78, "highest_NQR_line_MHz": 1.13}, "O3": {"Vzz_1e21_V_per_m2": -4.86, "asymmetry": 0.54, "isotope": "17O", "quadrupole_coupling_size_MHz": 3.01, "highest_NQR_line_MHz": 0.858}, "O4": {"Vzz_1e21_V_per_m2": 7.35, "asymmetry": 0.81, "isotope": "17O", "quadrupole_coupling_size_MHz": 4.55, "highest_NQR_line_MHz": 1.24}}}, "structure": {"cell": {"a": 5.879, "c": 14.365}, "sites": [["Mg", "3a", 0, 0, 0], ["Mg", "3a", 0, 0, 0.377], ["Ga", "3a", 0, 0, 0.6184], ["Ga", "9b", 0.1707, 0.8293, 0.8304], ["O", "3a", 0, 0, 0.2402], ["O", "3a", 0, 0, 0.7531], ["O", "9b", 0.1544, 0.8456, 0.0893], ["O", "9b", 0.1753, 0.8247, 0.5762]], "relaxed_in": "r²SCAN", "starting_structure": "a calculated one from the Materials Project"}, "ground_state": {"method": "r²SCAN", "program": "dft", "energy_above_hull_meV_per_atom": 33, "magnetic_order": "none"}, "notes_on_the_results": {"notes": ["By Löwdin's projections, Ga1's p orbital along the axis of Vzz holds 0.41 electrons, and the two across it 0.41 each on average; Ga2's p orbital along the axis of Vzz holds 0.43 electrons, and the two across it 0.45 each on average. These counts move charge from anions to cations, so they compare only between sites with like neighbours, and to about 0.03 electron. In our tests an imbalance of under 0.2 electron followed the gradient poorly.", "Where the asymmetry is near 1, Vzz's sign and axis say little.", "The remaining notes are on the crystal's structure and ground state.", "The crystal lies 33 meV per atom above another structure of this formula, one from OQMD in space group P4_122."]}, "run_times": {"this_property": ["r²SCAN single point with electric field gradients (14 atoms, 7×7×7 k-mesh): 15 s on 4 vCPUs (AMD EPYC).", "r²SCAN single point (14 atoms, 7×7×7 k-mesh): 25 s on 4 vCPUs (AMD EPYC).", "Together these used 2.7 vCPU-minutes."]}}